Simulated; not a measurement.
{"reaction": "[Ag(CN)₃]²⁻ + CN⁻ ⇌ [Ag(CN)₄]³⁻", "what": "Binding of CN⁻, to give Ag(I) with 4 × cyanide, at a net charge of −3", "ligand": {"name": "cyanide", "as_a_neutral_molecule": "HCN", "SMILES_without_its_movable_protons,_and_with_its_donors_numbered": "[C-:1]#[N:2]"}, "about": "An equilibrium in water at 25 °C and infinite dilution, of the sort that decides what wet etches, cleans and polishes dissolve and keep in solution. A complex here has one central atom, and is given in its lowest form found, with whatever number of bound waters that has. Ions and ligands are crossed to fill series, so many of these species would really precipitate, polymerise or react further, or form too slowly to be seen, and none of that is considered.", "series": ["Binding of CN⁻, to give M(I) with 4 × cyanide, at a net charge of −3", "Binding of L, with a charge of −1, to give Ag(I) with 4 × L, at a net charge of −3", "Binding of CN⁻, to give Ag(I) with n × cyanide, at a net charge of +1 − n"], "method": {"solvent": "There are two models of the water, both inside a continuum. The fuller one gives each solute 12 explicit outer waters, beyond any that are bound to its centre. The other has no outer waters. The continuum has no hydrogen bonds, and hydrates small or highly charged ions too weakly, so without outer waters a reaction that neutralises charge is often too favourable by many powers of ten.", "structures": "The learned potential OrbMol-v2, with a cheap continuum and corrections from DFT, searched the number of bound waters, the donors, the protons' places, the shape and the conformation. The lowest forms were then relaxed in B3LYP-D4 by PySCF, in C-PCM water with SMD's radii, with def2-SVP on H to F, def2-TZVP on heavier atoms (less the main groups' f functions), and diffuse functions on N, chalcogens and halogens. They were ranked by their free energy in ωB97M-V, the main method, less 8 kJ/mol for each bound water, which is our estimate of its gain from outer waters. The lowest was given outer waters, as were any close second and any likely form with one or two more bound waters, which may last only among outer ones. The lowest of those was then taken, by that method and the potential's vibrations, or by DFT's own where those were in doubt. It's used in every method. The model with no outer waters uses the form from which that cluster was begun, which needn't be its own lowest. Except under its clusters, a species is described below as it is with no outer waters.", "outer_waters": "The learned potential searched about 250 arrangements of the outer waters on that form, and B3LYP-D4 relaxed the whole of the likeliest cluster in which the solute keeps its protons and ligands. Its vibrations are from one-sided differences of DFT's forces, less the potential's estimate of their anharmonic error. A solute X has the chemical potential of X(H₂O)₁₂, less that of (H₂O)₁₂ at a twelfth of the liquid's concentration. One minimum so stands for the liquid's many arrangements. Bound waters may come off as it relaxes, which leaves more than 12 outer ones, and those further ones are subtracted at water's own chemical potential. The solute's conformation isn't searched again among the waters, so it may keep an inner hydrogen bond that they would really open. A free ligand, or an ion with only water's ligands, usually has the mean of two or three independent searches. Any CCSD(T) value with outer waters is ωB97M-V's, plus what CCSD(T) changes in the reaction without them, in which each proton is for this counted as H₃O⁺ less H₂O. There is none if a species has another form among the waters.", "free_energies": "All methods share the terms for nuclear motion: a rigid rotor with B3LYP-D4's unscaled harmonic vibrations, from differences of its forces, with Grimme's free-rotor entropy for modes under about 100 cm⁻¹. Small imaginary wavenumbers, which waters' nearly free turns often give, count as real. The terms include the spin's multiplicity and the symmetry number, which for a complex and its clusters is that of its donors on the nearest ideal polyhedron, halved if it's chiral and its ligand isn't. A linear complex has the whole molecule's, if that is larger. Other forms, conformers and orbital degeneracy aren't counted. Solutes are at 1 mol/L, and water is the pure liquid.", "energies": "Final energies are single points by PySCF, in the def2-TZVPD basis with density fitting, in SMD's continuum of water at 25 °C, with SMD18's radii for Br and I and at least 2 Å for each metal. Elements past Kr have def2's scalar-relativistic core potentials, and there is no other relativity, no spin–orbit coupling and no counterpoise correction. The second continuum is C-PCM, with 1.2 times the van der Waals radii (1.32 Å for H, and at least 2.4 Å for metals) and no surface tensions. The values in a vacuum are on the same structures. There most ions with two or more negative charges don't bind their last electrons, which only the basis holds in.", "water": "With outer waters, a water molecule's chemical potential is the step from (H₂O)₁₂ to (H₂O)₁₃, by the means of about 16 searches of each. Without them, it's that of one molecule in the continuum, at 55.34 mol/L.", "properties": "Charges, spins and Wiberg's bond orders are of ωB97M-V's orbitals in SMD, in intrinsic atomic orbitals that are built on the free atoms' Hartree–Fock orbitals. The frontier levels are that calculation's too, where the lowest empty one is often a diffuse state, and the dipole is about the centre of mass.", "tests": "Of 464 species that were searched again with twice the starts, 13 came out over 14 kJ/mol lower with outer waters, which is 2.5 powers of ten in a constant, and 13 as much higher. The largest fall was 25 kJ/mol. Of 925 searches of outer waters on ions that had several, 1 ended over 25 kJ/mol above their middle one, or the lower of two. Such a stray is left out, but wouldn't be noticed in a complex with a ligand, which nearly always has only one. In 189 reactions with no outer waters, ωB97M-V/def2-QZVPPD was 2.9 kJ/mol from the main method on average (4.2% of their free energies' mean size). In 189 reactions with no outer waters, ωB97M-V by Psi4 was 0.9 kJ/mol from the main method on average (1.3% of their free energies' mean size).", "runs": "The runs below include those on rival forms, whose warnings needn't apply to the forms that are used."}, "results": [{"model": "with 12 outer waters", "equation": "[Ag(CN)₃]²⁻ + CN⁻ ⇌ [Ag(CN)₄]³⁻", "known_error": "Against 553 binding constants that were measured, or follow from measured constants, ωB97M-V's values with 12 outer waters were 2.5 powers of ten off on average (50% of their mean size), with a mean error of +1.8. The other methods' average misses were: PBE0-D3(BJ) 3.3, r²SCAN-D4 2.9, CCSD(T) 2.5 (on 131). Between like-charged cases that differ only in the ion or the ligand, the 2741 changes were off by 67% of their measured mean size, and 92% of the 1754 of a power of ten or more had the right sign. Within one oxidation state, the 2708 changes were off by 67% of their measured mean size, and 92% of the 1736 of a power of ten or more had the right sign. The check of ωB97M-V, whose marks were 2 powers of ten, 50% and 85%, was missed. For the 270 with a ligand that we class, like this one, as binding by one donor, the mean error was +0.3, with a standard deviation of 1.9. For the 23 with this ion, the mean error was +0.3, with a standard deviation of 2.7. For the 3 with this ligand, the mean error was +0.3. Too few have this case's charges to give an error for those.", "scatter": "Independent searches of one solute's outer waters scatter by about 6 kJ/mol, which here is a standard deviation of about 1.5 in the value.", "log₁₀ K of binding": {"ωB97M-V": -2.1, "PBE0-D3(BJ)": -4.9, "r²SCAN-D4": -4.5}, "agreement": "The 3 methods agree in sign, and span 2.8, or 133% of ωB97M-V's value. They share the structures and the model of the water, whose errors aren't in that spread."}, {"model": "with no outer waters", "equation": "[Ag(CN)₃]²⁻ + CN⁻ ⇌ [Ag(CN)₄]³⁻", "known_error": "Against 553 binding constants that were measured, or follow from measured constants, ωB97M-V's values with no outer waters were 9.3 powers of ten off on average (185% of their mean size), with a mean error of +9.3. The other methods' average misses were: PBE0-D3(BJ) 10.0, r²SCAN-D4 10.1, LC-ωPBE-D3(BJ) 10.4, CCSD(T) 9.1 (on 188). Between like-charged cases that differ only in the ion or the ligand, the 2741 changes were off by 121% of their measured mean size, and 93% of the 1754 of a power of ten or more had the right sign. Within one oxidation state, the 2708 changes were off by 120% of their measured mean size, and 93% of the 1736 of a power of ten or more had the right sign. The check of ωB97M-V, whose marks were 2 powers of ten, 50% and 85%, was missed. For the 270 with a ligand that we class, like this one, as binding by one donor, the mean error was +6.9, with a standard deviation of 5.1. For the 23 with this ion, the mean error was +4.9, with a standard deviation of 3.1. For the 3 with this ligand, the mean error was +0.2. Too few have this case's charges to give an error for those.", "log₁₀ K of binding": {"ωB97M-V": -1.6, "PBE0-D3(BJ)": -2.0, "r²SCAN-D4": -1.4, "LC-ωPBE-D3(BJ)": -1.4}, "agreement": "The 4 methods agree in sign, and span 0.6, or 38% of ωB97M-V's value. They share the structures and the model of the water, whose errors aren't in that spread.", "in_another_continuum": {"ωB97M-V in C-PCM": -3.5}}], "free_energy's_parts_kJ_per_mol": {"ωB97M-V energy in a vacuum": 494.3, "ωB97M-V SMD solvation": -519.9, "B3LYP-D4 nuclear motion, with spin and symmetry": 34.8, "total with no outer waters": 9.2, "ωB97M-V change to the model with outer waters": 3.0, "total with 12 outer waters": 12.2}, "species": [{"species": "[Ag(CN)₃]²⁻", "spin": "singlet", "coordination_number": 3, "shape": "trigonal planar", "bonds_to_the_centre": [{"donor": "C of CN", "B3LYP-D4_lengths_Å": [2.177, 2.177, 2.182], "ωB97M-V_bond_orders": [0.3, 0.3, 0.3]}], "ωB97M-V_charges_e": {"Ag": 0.62, "CN, on average": -0.87}, "ωB97M-V_levels_eV": {"highest filled": -9.067, "lowest empty": 1.199}, "ωB97M-V_dipole_D": 0.14, "ωB97M-V_SMD_solvation_energy_kJ_per_mol": -678.5, "B3LYP-D4_zero_point_energy_kJ_per_mol": 53.2, "symmetry_number": 6, "searched": {"relaxations by the learned potential": 660, "constitutions ranked by DFT": 27, "forms that DFT began to relax": 11}, "its_clusters_with_outer_waters": [{"hydrogen_bonds_given_to_the_outer_waters": 0, "hydrogen_bonds_taken_from_them": 8, "ωB97M-V_charge_on_them_e": -0.35, "B3LYP-D4_bonds_to_the_centre_Å": {"C of CN": [2.153, 2.183, 2.187]}, "ωB97M-V_chemical_potential_less_that_with_no_outer_waters_kJ_per_mol": -8.2}]}, {"species": "CN⁻", "spin": "singlet", "ωB97M-V_most_negative_donor's_charge_e": -0.61, "ωB97M-V_levels_eV": {"highest filled": -9.935, "lowest empty": 2.224}, "ωB97M-V_dipole_D": 0.54, "ωB97M-V_SMD_solvation_energy_kJ_per_mol": -266.2, "B3LYP-D4_zero_point_energy_kJ_per_mol": 12.9, "symmetry_number": 1, "searched": {"relaxations by the learned potential": 88, "constitutions ranked by DFT": 1, "forms that DFT began to relax": 4}, "its_clusters_with_outer_waters": [{"hydrogen_bonds_given_to_the_outer_waters": 0, "hydrogen_bonds_taken_from_them": 3, "ωB97M-V_charge_on_them_e": -0.23, "ωB97M-V_chemical_potential_less_that_with_no_outer_waters_kJ_per_mol": -8.0}, {"hydrogen_bonds_given_to_the_outer_waters": 0, "hydrogen_bonds_taken_from_them": 3, "ωB97M-V_charge_on_them_e": -0.22, "ωB97M-V_chemical_potential_less_that_with_no_outer_waters_kJ_per_mol": -2.8}, {"hydrogen_bonds_given_to_the_outer_waters": 0, "hydrogen_bonds_taken_from_them": 5, "ωB97M-V_charge_on_them_e": -0.25, "ωB97M-V_chemical_potential_less_that_with_no_outer_waters_kJ_per_mol": -12.7}]}, {"species": "[Ag(CN)₄]³⁻", "spin": "singlet", "coordination_number": 4, "shape": "tetrahedral", "bonds_to_the_centre": [{"donor": "C of CN", "B3LYP-D4_lengths_Å": [2.258, 2.259, 2.259, 2.26], "ωB97M-V_bond_orders": [0.24, 0.24, 0.24, 0.24]}], "ωB97M-V_charges_e": {"Ag": 0.63, "CN, on average": -0.91}, "ωB97M-V_levels_eV": {"highest filled": -8.726, "lowest empty": 1.588}, "ωB97M-V_dipole_D": 0.07, "ωB97M-V_SMD_solvation_energy_kJ_per_mol": -1464.5, "B3LYP-D4_zero_point_energy_kJ_per_mol": 68.9, "symmetry_number": 12, "searched": {"relaxations by the learned potential": 792, "constitutions ranked by DFT": 21, "forms that DFT began to relax": 5}, "B3LYP-D4_harmonic_wavenumbers_cm⁻¹": "39 42 43 45 46 165 167 168 175 176 177 227 247 248 267 267 268 2185 2186 2186 2191", "B3LYP-D4_atoms_Å": "Ag 0.000 0.000 0.000; C -2.044 0.283 0.919; N -3.106 0.433 1.397; C 1.438 1.493 0.901; N 2.188 2.268 1.368; C -0.119 0.329 -2.231; N -0.177 0.498 -3.392; C 0.740 -2.093 0.413; N 1.128 -3.180 0.628", "its_clusters_with_outer_waters": [{"hydrogen_bonds_given_to_the_outer_waters": 0, "hydrogen_bonds_taken_from_them": 10, "ωB97M-V_charge_on_them_e": -0.57, "B3LYP-D4_bonds_to_the_centre_Å": {"C of CN": [2.237, 2.24, 2.249, 2.251]}, "ωB97M-V_chemical_potential_less_that_with_no_outer_waters_kJ_per_mol": -13.0}], "the_first_cluster's_B3LYP-D4_atoms_Å": "Ag 0.000 0.000 0.000; C -2.102 0.105 0.764; N -3.207 0.170 1.155; C 1.177 1.795 0.670; N 1.796 2.759 0.927; C -0.007 0.118 -2.248; N 0.023 0.285 -3.410; C 0.999 -1.877 0.698; N 1.538 -2.849 1.074; O 2.419 4.971 -0.779; H 2.242 4.214 -0.176; H 3.312 4.807 -1.119; O -1.847 0.812 -5.588; H -1.397 0.454 -6.368; H -1.228 0.624 -4.851; O 0.699 7.189 -4.266; H 1.598 7.208 -4.626; H 0.658 6.352 -3.737; O 2.533 -5.330 -0.109; H 2.189 -4.497 0.276; H 2.377 -5.989 0.584; O -5.176 2.088 1.985; H -5.834 1.584 2.487; H -4.513 1.415 1.712; O 3.387 4.369 2.662; H 2.838 3.825 2.053; H 3.561 5.182 2.165; O 1.130 -4.876 3.136; H 1.255 -4.189 2.448; H 2.012 -4.983 3.522; O 1.415 -0.588 -5.813; H 1.773 0.237 -6.173; H 0.950 -0.309 -4.997; O 0.508 4.889 -2.796; H 0.710 4.124 -3.382; H 1.205 4.881 -2.099; O 1.052 2.780 -4.535; H 0.713 1.941 -4.156; H 0.528 2.906 -5.341; O -5.493 -1.469 1.734; H -4.722 -0.892 1.535; H -6.259 -0.884 1.642; O 4.197 -3.238 2.267; H 4.498 -4.058 1.847; H 3.315 -3.083 1.871"}], "run_times": ["a search by a learned potential (OrbMol-v2, with a cheap continuum), with single points by B3LYP-D4 in C-PCM water in PySCF, 2 runs (10 to 12 atoms): 57 to 110 s each on 16 vCPUs (AMD EPYC, Intel Xeon).", "relaxation of the likeliest forms by B3LYP-D4 in C-PCM water, in PySCF, 4 runs (2 to 10 atoms): 17 to 222 s each on 4 vCPUs (AMD EPYC).", "a search by a learned potential (OrbMol-v2, with a cheap continuum), with single points and forces by B3LYP-D4 in C-PCM water in PySCF, 4 runs (10 to 13 atoms): 72 to 119 s each on 16 vCPUs (AMD EPYC, Intel Xeon).", "a search by a learned potential (OrbMol-v2, with a cheap continuum), with single points by B3LYP-D4 in C-PCM water in PySCF, 2 runs (2 to 3 atoms): 18 to 24 s each on 8 vCPUs (AMD EPYC).", "vibrations by B3LYP-D4 in C-PCM water, in PySCF, 4 runs (2 to 9 atoms): 5 to 211 s each on 4 vCPUs (AMD EPYC, Intel Xeon).", "def2-TZVPD single points in PySCF, in four functionals in SMD water, and in ωB97M-V also in C-PCM and a vacuum, 5 runs (2 to 9 atoms): 11 to 278 s each on 4 vCPUs (AMD EPYC).", "a search for forms with more bound waters by a learned potential (OrbMol-v2, with a cheap continuum), with single points by B3LYP-D4 in C-PCM water in PySCF (10 atoms): 25 s on 8 vCPUs (AMD EPYC).", "a search of outer waters by a learned potential (OrbMol-v2, with a cheap continuum), 5 runs (38 to 45 atoms): 283 to 672 s each on 32 vCPUs (AMD EPYC, Intel Xeon).", "relaxation with outer waters by B3LYP-D4 in C-PCM water, in PySCF, 5 runs (38 to 45 atoms): 224 to 945 s each on 16 vCPUs (AMD EPYC).", "vibrations with outer waters by B3LYP-D4 in C-PCM water, in PySCF, 6 runs (38 to 45 atoms): 590 to 1,872 s each on 32 vCPUs (AMD EPYC).", "def2-TZVPD single points in PySCF, in three functionals in SMD water, 2 runs (43 to 45 atoms): 794 to 1,217 s each on 16 vCPUs (AMD EPYC, Intel Xeon).", "def2-TZVPD single points in PySCF, in three functionals in SMD water, 3 runs (38 atoms): 683 to 754 s each on 8 vCPUs (AMD EPYC).", "relaxation of the likeliest forms by B3LYP-D4 in C-PCM water, in PySCF (9 atoms): 101 s on 8 vCPUs (Intel Xeon)."]}